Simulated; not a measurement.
{"formula": "Li2ZnGe", "space_group": "F-43m", "property": "an insulator's quasiparticle gap, as photoemission measures it", "method": {"name": "G₀W₀, starting from the crystal as relaxed in r²SCAN", "program": "dft", "settings": {"start": "PBE"}, "in_general": "One step of many-body perturbation theory corrects a starting functional's band edges for screened exchange and correlation. Excitons, phonons and spin–orbit coupling, which usually lower absorption edges, are left out. Started from r²SCAN it averaged 0.1 eV above 24 simple solids' measured gaps, and started from HSE06 0.3, scattering by 0.2. From r²SCAN, shallow filled d levels left gaps too narrow, by 1.4 eV in CuCl and 0.5 in ZnO, probably partly because our basis is incomplete. The DFT code calculates the quasiparticle levels. Our own scripts extrapolate them in plane waves and k-points, interpolate the corrections onto the crystal's denser bands, and for heavy atoms may estimate spin–orbit coupling from its effect in r²SCAN."}, "structure": {"cell": {"a": 6.099}, "sites": [["Li", "4a", 0, 0, 0], ["Li", "4c", 0.25, 0.25, 0.25], ["Zn", "4b", 0.5, 0.5, 0.5], ["Ge", "4d", 0.75, 0.75, 0.75]], "relaxed_in": "r²SCAN", "starting_structure": "a measured one from the Crystallography Open Database"}, "values": {"band_gap_by_G₀W₀_from_PBE_in_eV": null, "least_direct_gap_by_G₀W₀_from_PBE_in_eV": null, "excess_of_the_least_direct_gap_over_the_band_gap_by_G₀W₀_from_PBE_in_eV": null}, "notes_on_the_results": {"notes": ["G₀W₀ from PBE: no result, since PBE leaves this crystal with no gap, or one under 0.1 eV, and so would screen it as a metal."]}, "run_times": {"this_calculation": ["PBE ground state for G₀W₀, unfinished (4 atoms, 128 k-points): 3 s on 4 vCPUs (AMD EPYC)."]}}